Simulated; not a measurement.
{"series": "Pb on Ta's site in different crystals", "what_changes": "the host, in order of its band gap", "about": "These values are gathered from the members' own records, and the series may have further members that aren't given here. A pair of members is compared in the methods that have both. The methods disagree on it if two put it in opposite orders, each by more than any stated margin, and it's otherwise too close to tell if one is within that margin. Signs are counted likewise. A percentage is null where the mean size is within the margin. Agreement between methods doesn't show that they're right.", "quantities": [{"quantity": "the donor level, at which it stops being positive, in eV below the conduction-band bottom", "methods_and_checks": ["Each member is one guest atom in a supercell at one k-point, corrected for the cell's size, and usually by a larger cell in r²SCAN, which in narrow gaps has four. With VASP its structures were searched for in PBEsol and relaxed in r²SCAN, with rVV10 where that is named. The hybrids HSE06 and DD-RSH-CAM, in our DFT code, start mainly from those and from each other's, and r²SCAN's levels are set against HSE06's band edges, so the three aren't independent. Spin–orbit coupling is left out. Where an element has several sites, members may be on different ones. A value that isn't settled is left out, and the members' own records have further doubts. On 104 measured levels r²SCAN was 14% of the gap off on average, which passed our mark. It missed on 3d metals on a site and in Ge. On 105 measured levels HSE06 was 13% of the gap off on average, which passed our mark. It missed on 3d metals on a site, on interstitials and in Ge. On 98 measured levels DD-RSH-CAM was 16% of the gap off on average, which passed our mark. It missed on 3d metals on a site, on interstitials, in Ge, on single acceptors, on interstitial hydrogen and on 3d metals. The tests of the method as it's run here weren't blind: the calculation, and our rules for which values count, were refined after results on those cases had been seen, though nothing was fitted to them. In earlier blind tests against measurement, all three passed our mark on hydrogen and missed it on single donors, and r²SCAN passed it on 3d metals and missed it on single acceptors. A level in the gap is never negative, so the tally of signs says nothing here."], "members": [{"member": "Ta3N5 (Cmcm)", "note": "It is (+3/−1) in each method.", "r²SCAN": 1.31, "HSE06": 1.24, "DD-RSH-CAM": 1.18}, {"member": "Ta2O5 (C2/c)", "note": "None is counted, though there may be one, in DD-RSH-CAM. It isn't settled in r²SCAN. In DD-RSH-CAM a state came from a start with a further trapped hole, which r²SCAN wasn't given.", "HSE06": 4.09}, {"member": "LiTaO3 (R3c)", "note": "It is (+3/−1) in each method.", "r²SCAN": 4.31, "HSE06": 4.19, "DD-RSH-CAM": 4.53}], "agreement": {"margin": 0.05, "all methods": {"on_each_member's_sign": {"agree": 2, "disagree": 0}, "on_each_pair's_order": {"agree": 1, "disagree": 0}}, "r²SCAN against HSE06": {"on_each_member's_sign": {"agree": 2, "disagree": 0}, "on_each_pair's_order": {"agree": 1, "disagree": 0}, "mean_difference": 0.095, "mean_absolute_difference_as_percent_of_the_mean_size": 3.5, "mean_absolute_difference_in_changes_between_members_as_percent_of_their_mean_size": 1.7}, "DD-RSH-CAM against HSE06": {"on_each_member's_sign": {"agree": 2, "disagree": 0}, "on_each_pair's_order": {"agree": 1, "disagree": 0}, "mean_difference": 0.14, "mean_absolute_difference_as_percent_of_the_mean_size": 7.4, "mean_absolute_difference_in_changes_between_members_as_percent_of_their_mean_size": 13.6}}}, {"quantity": "the acceptor level, at which it turns negative, in eV above the valence-band top", "methods_and_checks": ["Each member is one guest atom in a supercell at one k-point, corrected for the cell's size, and usually by a larger cell in r²SCAN, which in narrow gaps has four. With VASP its structures were searched for in PBEsol and relaxed in r²SCAN, with rVV10 where that is named. The hybrids HSE06 and DD-RSH-CAM, in our DFT code, start mainly from those and from each other's, and r²SCAN's levels are set against HSE06's band edges, so the three aren't independent. Spin–orbit coupling is left out. Where an element has several sites, members may be on different ones. A value that isn't settled is left out, and the members' own records have further doubts. On 104 measured levels r²SCAN was 14% of the gap off on average, which passed our mark. It missed on 3d metals on a site and in Ge. On 105 measured levels HSE06 was 13% of the gap off on average, which passed our mark. It missed on 3d metals on a site, on interstitials and in Ge. On 98 measured levels DD-RSH-CAM was 16% of the gap off on average, which passed our mark. It missed on 3d metals on a site, on interstitials, in Ge, on single acceptors, on interstitial hydrogen and on 3d metals. The tests of the method as it's run here weren't blind: the calculation, and our rules for which values count, were refined after results on those cases had been seen, though nothing was fitted to them. In earlier blind tests against measurement, all three passed our mark on hydrogen and missed it on single donors, and r²SCAN passed it on 3d metals and missed it on single acceptors. A level in the gap is never negative, so the tally of signs says nothing here."], "members": [{"member": "Ta3N5 (Cmcm)", "note": "It is (+3/−1) in each method.", "r²SCAN": 0.96, "HSE06": 1.03, "DD-RSH-CAM": 1.13}, {"member": "Ta2O5 (C2/c)", "note": "It rests on a trapped carrier's orbital in r²SCAN. In DD-RSH-CAM a state came from a start with a further trapped hole, which r²SCAN wasn't given.", "r²SCAN": 0.96, "HSE06": 0.94, "DD-RSH-CAM": 1.83}, {"member": "LiTaO3 (R3c)", "note": "It is (+3/−1) in each method.", "r²SCAN": 1.12, "HSE06": 1.24, "DD-RSH-CAM": 2.02}], "agreement": {"margin": 0.05, "all methods": {"on_each_member's_sign": {"agree": 3, "disagree": 0}, "on_each_pair's_order": {"agree": 2, "disagree": 1}}, "HSE06 against r²SCAN": {"on_each_member's_sign": {"agree": 3, "disagree": 0}, "on_each_pair's_order": {"agree": 2, "disagree": 0, "too_close_to_tell": 1}, "mean_difference": 0.0567, "mean_absolute_difference_as_percent_of_the_mean_size": 6.9, "mean_absolute_difference_in_changes_between_members_as_percent_of_their_mean_size": 87.5}, "DD-RSH-CAM against r²SCAN": {"on_each_member's_sign": {"agree": 3, "disagree": 0}, "on_each_pair's_order": {"agree": 2, "disagree": 0, "too_close_to_tell": 1}, "mean_difference": 0.647, "mean_absolute_difference_as_percent_of_the_mean_size": 63.8, "mean_absolute_difference_in_changes_between_members_as_percent_of_their_mean_size": 456.2}}}, {"quantity": "formation energy from the elements at 0 K, with the Fermi level in mid-gap, in eV", "methods_and_checks": ["The guest comes from its element at 0 K, and any atom that it replaces returns to its own, so no compound limits their chemical potentials. The Fermi level is in the middle of HSE06's gap, and each method has its own lowest charge there. The elements have r²SCAN's structures and magnetic orders in each method, but for weak moments and moves worth under 0.05 eV, and any change that r²SCAN found in a larger supercell is added in each. Unless it's noted otherwise, the r²SCAN and rev-vdW-DF2 values are VASP's, shifted by our DFT code's difference from it on single points in r²SCAN. The HSE06 value comes from the same code and supercells as its levels, with no dispersion forces. The rev-vdW-DF2 value comes from single points in VASP on r²SCAN's structures and spins, at each charge within 0.5 eV of the lowest in r²SCAN. HSE06's and rev-vdW-DF2's formation energies haven't been checked against measurements."], "members": [{"member": "Ta3N5 (Cmcm)", "note": "HSE06's value rests on elemental Ta, and a hybrid is poorly suited to a metal with partly filled d bands.", "r²SCAN": 7.8, "HSE06": 8.01, "rev-vdW-DF2": 7.49}, {"member": "Ta2O5 (C2/c)", "note": "HSE06's value rests on elemental Ta, and a hybrid is poorly suited to a metal with partly filled d bands. In DD-RSH-CAM a state came from a start with a further trapped hole, which r²SCAN wasn't given.", "r²SCAN": 8.34, "HSE06": 8.54, "rev-vdW-DF2": 8.08}, {"member": "LiTaO3 (R3c)", "note": "HSE06's value rests on elemental Ta, and a hybrid is poorly suited to a metal with partly filled d bands.", "r²SCAN": 8.42, "HSE06": 8.63, "rev-vdW-DF2": 8.18}], "agreement": {"margin": 0.1, "all methods": {"on_each_member's_sign": {"agree": 3, "disagree": 0}, "on_each_pair's_order": {"agree": 2, "disagree": 0, "too_close_to_tell": 1}}, "HSE06 against r²SCAN": {"on_each_member's_sign": {"agree": 3, "disagree": 0}, "on_each_pair's_order": {"agree": 2, "disagree": 0, "too_close_to_tell": 1}, "mean_difference": 0.207, "mean_absolute_difference_as_percent_of_the_mean_size": 2.5, "mean_absolute_difference_in_changes_between_members_as_percent_of_their_mean_size": 1.6}, "rev-vdW-DF2 against r²SCAN": {"on_each_member's_sign": {"agree": 3, "disagree": 0}, "on_each_pair's_order": {"agree": 2, "disagree": 0, "too_close_to_tell": 1}, "mean_difference": -0.27, "mean_absolute_difference_as_percent_of_the_mean_size": 3.3, "mean_absolute_difference_in_changes_between_members_as_percent_of_their_mean_size": 11.3}}}]}